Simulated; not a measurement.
{"formula": "Ga8As7P", "space_group": "F-43m", "property": "band gap under pressure", "method": {"name": "r²SCAN, from cells of slightly less and more volume with the shape and atoms relaxed, at 0 K", "program": "dft", "known_error": "In our tests of r²SCAN on nine mostly stiff crystals without moments, the gap's dE/d ln V was on average 1.0 eV from the measured one and its dE/dP 7 meV per GPa, though a soft crystal's error per GPa can be many times that."}, "notes": ["The remaining notes are on the crystal's structure and ground state.", "The gap in r²SCAN is typically 20 to 30% too narrow, by our tests."], "values": {"gap_slope_with_pressure_meV_per_GPa": 106, "gap_slope_with_log_volume_eV": -7.9, "least_direct_gap_slope_with_log_volume_eV": null, "hydrostatic_bulk_modulus_GPa": 74.2}, "structure": {"cell": {"a": 11.278}, "sites": [["Ga", "16e", 0.1251, 0.1251, 0.1251], ["Ga", "16e", 0.6227, 0.6227, 0.6227], ["As", "4a", 0, 0, 0], ["As", "24g", -0.0001, 0.25, 0.25], ["P", "4b", 0.5, 0.5, 0.5]], "relaxed_in": "r²SCAN", "starting_structure": "an ordered model of a disordered alloy, made by putting other elements into a structure from the Materials Project or the Crystallography Open Database and relaxing it with the learned potential PET-OMat"}, "ground_state": {"method": "r²SCAN", "program": "dft", "energy_above_hull_meV_per_atom": 3, "band_gap_eV": 1.1, "magnetic_order": "none"}, "notes_on_the_results": {"notes": ["With 2% less and more volume (steps of 0.02 in ln V), and the shape and atoms relaxed, the pressure changes by +1.55 and −1.42 GPa, which is a bulk modulus of 74.2 GPa.", "The r²SCAN gap changes by +159 meV when squeezed and by −157 meV when stretched, so dE/d ln V is −7.90 eV and dE/dP is 106.4 meV per GPa.", "The least direct gap is given no slope, since the cell folds the bands of a smaller one."]}, "run_times": {"this_property": ["r²SCAN relaxation in a fixed cell, 3 runs (16 atoms, 5×5×5 k-mesh): from 9 s (2 steps) to 16 s (3 steps) on 16 vCPUs (AMD EPYC), summing to 36 s.", "r²SCAN single point with band energies, 3 runs (16 atoms, bands at 8 k-points): from 9 s (3×3×3 k-mesh) to 11 s (4×4×4 k-mesh) on 4 vCPUs (AMD EPYC), summing to 30 s.", "Together these used 12 vCPU-minutes."]}}